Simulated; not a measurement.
{"formula": "Rb3Au3Sb2", "space_group": "R-3m", "property": "surface energy and band edges", "of": {"face": "(0 1 -1 5)", "terminations": ["Au, with Sb at 0.77 Å beneath it as cut", "Sb, with Rb at 0.60 Å beneath it as cut"]}, "method": {"name": "r²SCAN+rVV10 on a slab", "program": "dft"}, "notes": ["The slab's two sides differ, so its energy and stress are their means, and any pair of numbers is in the order of the terminations.", "The slab is bare and stoichiometric. A learned potential (PET-OMat) chose its cut.", "The values leave out spin–orbit coupling.", "The remaining notes are on the crystal's structure and ground state.", "The gap in r²SCAN+rVV10 is typically 20 to 30% too narrow, by our tests."], "caution": "Some of these results are doubtful; see the notes after them.", "structure": {"cell": {"a": 6.406, "c": 21.78}, "sites": [["Rb", "3a", 0, 0, 0], ["Rb", "6c", 0, 0, 0.4198], ["Au", "9d", 0.5, 0, 0.5], ["Sb", "6c", 0, 0, 0.255]], "relaxed_in": "r²SCAN+rVV10", "starting_structure": "a measured one from the Crystallography Open Database", "slab": {"atoms": 48, "thickness_A": 20.6, "surface_cell": {"a": 6.41, "b": 12.18, "gamma": 74.8}}}, "values": {"mean_surface_energy_J_per_m2": null, "ionisation_energy_eV": null, "electron_affinity_eV": null}, "ground_state": {"method": "r²SCAN+rVV10", "program": "dft", "energy_above_hull_meV_per_atom": 0, "magnetic_order": "none"}, "notes_on_the_results": {"notes": ["As cut, the slab has an electric field inside, from a polar cut or from charge that passes between its sides, and it wasn't relaxed. Another termination of this face needn't have one. Such a field tilts a slab's levels, and makes its energy depend on its thickness. So its figures are unreliable, and none is given as a value.", "The cut breaks 10.6 Rb–Sb (3.59 to 4.07 Å) and 1.3 Au–Sb (2.67 Å) bonds per nm², besides 14.6 Rb–Au (3.65 to 4.07 Å), 4.0 Rb–Rb (3.49 to 4.15 Å) and 2.7 Au–Au (3.20 Å) contacts, for the two new faces together."], "on_the_method": {"known_error": "None applies, since it gives no value."}}, "run_times": {"this_property": ["The learned potential PET-OMat, first guess at the structure, which DFT may not use (8 atoms): 11 s on 4 vCPUs (Intel Xeon).", "The learned potential PET-OMat, screening and relaxations of candidate slabs, 3 runs (at most 128 atoms): from 74 s (1 face) to 6.2 min (12 faces) on 16 vCPUs (AMD EPYC), summing to 9.8 min.", "r²SCAN+rVV10 relaxation in a fixed cell (32 atoms, 6 k-points, cell with vacuum, 5 steps): 70 s on 4 vCPUs (Intel Xeon 6975P-C).", "r²SCAN+rVV10 relaxation in a fixed cell, 6 runs (cell with vacuum): from 30 s (48 atoms, 6 k-points, 4 steps) to 3.0 min (96 atoms, 4 k-points, 7 steps) on 16 vCPUs (AMD EPYC), summing to 10 min.", "r²SCAN+rVV10 single point, 17 runs: from 14 s (32 atoms, 4 k-points, cell with vacuum) to 4.6 min (80 atoms, 35 k-points, cell with vacuum) on 16 vCPUs, summing to 21 min.", "r²SCAN+rVV10 single point, 3 runs: from 9 s (8 atoms, 60 k-points) to 14 s (16 atoms, 32 k-points) on 4 vCPUs, summing to 33 s.", "r²SCAN+rVV10 single point with band energies, 3 runs (cell with vacuum): from 76 s (48 atoms, 8 k-points, bands at 14 k-points) to 6.1 min (80 atoms, 35 k-points, bands at 17 k-points) on 16 vCPUs, summing to 12 min.", "r²SCAN+rVV10 single point with band energies, 2 runs (8 atoms, bands at 1 k-point): 6 s (36 k-points) and 7 s (108 k-points) on 4 vCPUs (AMD EPYC).", "HSE06 single point with band energies (8 atoms, 108 k-points, bands at 4 k-points): 46 s on 16 vCPUs (AMD EPYC).", "HSE06 single point, 3 runs (cell with vacuum): from 66 s (32 atoms, 4 k-points) to 10 min (64 atoms, 4 k-points) on 16 vCPUs (AMD EPYC), summing to 19 min.", "Together these used 19 vCPU-hours.", "These runs were for 5 cuts of its faces together."]}}